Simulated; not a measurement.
{"material": "amorphous Si₀.₇Ga₀.₃O₁.₁₃N₀.₄₈ on GaN", "family": "amorphous insulators on GaN and silicon carbide", "design": {"channel": "GaN", "host": "Si", "guest": "Ga", "share": 0.3, "nitrogen": 0.3}, "what": "one periodic stack of amorphous Si₀.₇Ga₀.₃O₁.₁₃N₀.₄₈ and GaN(0001), with two interfaces", "formula": "Ga135H18N147O61Si35", "method": "Quenched from the melt with the learned potential PET-MAD, and partly relaxed in r²SCAN with the channel's inner planes held. The barriers use this stack's line-up, HSE06 edges for the channel, and dielectric-dependent PBE0 edges for the vibrating glass. The channel is two mirrored halves, whose backs are capped with hydrogen and face each other across a gap.", "check_against_measurements": {"summary": "Barriers for holes were compared with 18 photoemission values from three groups, mostly of simple oxides on GaN. A change of insulator within one group's values was 0.63 eV off, against 1.03 eV for predicting no change, but among the metal oxides alone it was hardly better than predicting no change. Barriers for electrons failed the same check (1.6 eV off, no better than no change), and oxynitrides, the interface's own dipole and the other properties are unchecked.", "properties": {"barrier for holes": {"bar": "missed, with an error in a change of 0.63 eV, where 0.5 was allowed and predicting no change gives 1.03", "least_change_taken_as_resolved": "0.65 eV"}}, "failed": {"barrier for electrons": "an error in a change of 1.63 eV, against a bar of 0.50 and 1.60 for predicting no change"}}, "known_limit": "Against 12 measured cases on GaN and SiC, ten of this method's conduction edges were within about 0.8 eV, as often high as low. MgO's was about 3 eV too low, and that of an oxide of Al and Ti 1.5 eV too high. So a change in the barrier for electrons between insulators was no better than predicting none.", "caveats": ["By our own rule, a cell is partly crystallised if its cations' strongest Bragg peak is over half a perfect crystal's. Glassy ones have 0.15 to 0.4 of it, and some lie between.", "The hybrid's gaps of these glasses can miss those of real films by about 2 eV either way. Silica's is 9.9 eV against a measured 8.9 (Afanas'ev and Stesmans, 2000), and MgO's barriers on GaN are 2.3 eV for holes and 0.1 for electrons, against a measured 1.2 and 2.8 (Supardan and colleagues, 2019)."], "against_photoemission": "This very pair wasn't compared. In the check's SiO₂ on GaN, the barrier for holes is within 0.1 eV of the median of 2 series of measurements (whose values span 1.2 eV). Nitrogen moves the valence edge, and this design may miss by another amount.", "quench_ps": 13.8, "partly_crystallised": false, "strongest_bragg_peak_of_the_cations": 0.22, "barriers_ev": {"electrons": 2.509, "holes": 0.331}, "r2scan_gap_at_one_k_point_ev": 0.477, "largest_force_left_ev_angstrom": 0.067, "structure_from_learned_potential": {"lattice_angstrom": [[9.567, 5.524, 0.0], [-9.567, 5.524, 0.0], [0.0, 0.0, 48.859]], "sites_fractional": [["Ga", 0.9998, 0.5103, 0.5728], ["Ga", 0.1732, 0.8405, 0.5716], ["Ga", 0.9856, 0.9916, 0.5782], ["Ga", 0.1639, 0.3347, 0.5677], ["Ga", 0.3314, 0.6719, 0.5742], ["Ga", 0.3298, 0.1693, 0.5735], ["Ga", 0.4993, 0.5059, 0.5762], ["Ga", 0.6631, 0.8367, 0.5736], ["Ga", 0.5004, 0.0086, 0.5727], ["Ga", 0.6671, 0.3382, 0.5735], ["Ga", 0.8289, 0.6683, 0.5723], ["Ga", 0.8257, 0.165, 0.5737], ["N", 0.1667, 0.6677, 0.56], ["N", 0.3367, 0.0088, 0.559], ["N", 0.1561, 0.1625, 0.5626], ["N", 0.3316, 0.5022, 0.561], ["N", 0.497, 0.8393, 0.5612], ["N", 0.4985, 0.3396, 0.5625], ["N", 0.6634, 0.6703, 0.5609], ["N", 0.8299, 0.0014, 0.5605], ["N", 0.6644, 0.1722, 0.5596], ["N", 0.8327, 0.5042, 0.5599], ["N", 1.0, 0.8352, 0.562], ["N", 0.9962, 0.3379, 0.5628], ["Ga", 0.1672, 0.6668, 0.5204], ["Ga", 0.3345, 0.0011, 0.52], ["Ga", 0.1647, 0.1635, 0.5211], ["Ga", 0.3353, 0.5019, 0.5205], ["Ga", 0.5, 0.8346, 0.521], ["Ga", 0.5001, 0.3345, 0.5216], ["Ga", 0.666, 0.6672, 0.5209], ["Ga", 0.8334, 0.9998, 0.5211], ["Ga", 0.666, 0.1671, 0.5204], ["Ga", 0.8329, 0.5003, 0.5203], ["Ga", 0.9999, 0.8341, 0.5214], ["Ga", 0.9977, 0.3336, 0.5206], ["N", 0.0, 0.5, 0.508], ["N", 0.1667, 0.8333, 0.508], ["N", 0.0, 0.0, 0.508], ["N", 0.1667, 0.3333, 0.508], ["N", 0.3333, 0.6667, 0.508], ["N", 0.3333, 0.1667, 0.508], ["N", 0.5, 0.5, 0.508], ["N", 0.6667, 0.8333, 0.508], ["N", 0.5, 0.0, 0.508], ["N", 0.6667, 0.3333, 0.508], ["N", 0.8333, 0.6667, 0.508], ["N", 0.8333, 0.1667, 0.508], ["Ga", 0.0, 0.5, 0.4679], ["Ga", 0.1667, 0.8333, 0.4679], ["Ga", 0.0, 0.0, 0.4679], ["Ga", 0.1667, 0.3333, 0.4679], ["Ga", 0.3333, 0.6667, 0.4679], ["Ga", 0.3333, 0.1667, 0.4679], ["Ga", 0.5, 0.5, 0.4679], ["Ga", 0.6667, 0.8333, 0.4679], ["Ga", 0.5, 0.0, 0.4679], ["Ga", 0.6667, 0.3333, 0.4679], ["Ga", 0.8333, 0.6667, 0.4679], ["Ga", 0.8333, 0.1667, 0.4679], ["N", 0.1667, 0.6667, 0.4548], ["N", 0.3333, 1.0, 0.4548], ["N", 0.1667, 0.1667, 0.4548], ["N", 0.3333, 0.5, 0.4548], ["N", 0.5, 0.8333, 0.4548], ["N", 0.5, 0.3333, 0.4548], ["N", 0.6667, 0.6667, 0.4548], ["N", 0.8333, 1.0, 0.4548], ["N", 0.6667, 0.1667, 0.4548], ["N", 0.8333, 0.5, 0.4548], ["N", 0.0, 0.8333, 0.4548], ["N", 1.0, 0.3333, 0.4548], ["Ga", 0.1667, 0.6667, 0.4148], ["Ga", 0.3333, 1.0, 0.4148], ["Ga", 0.1667, 0.1667, 0.4148], ["Ga", 0.3333, 0.5, 0.4148], ["Ga", 0.5, 0.8333, 0.4148], ["Ga", 0.5, 0.3333, 0.4148], ["Ga", 0.6667, 0.6667, 0.4148], ["Ga", 0.8333, 1.0, 0.4148], ["Ga", 0.6667, 0.1667, 0.4148], ["Ga", 0.8333, 0.5, 0.4148], ["Ga", 0.0, 0.8333, 0.4148], ["Ga", 1.0, 0.3333, 0.4148], ["N", 0.0, 0.5, 0.4017], ["N", 0.1667, 0.8333, 0.4017], ["N", 0.0, 0.0, 0.4017], ["N", 0.1667, 0.3333, 0.4017], ["N", 0.3333, 0.6667, 0.4017], ["N", 0.3333, 0.1667, 0.4017], ["N", 0.5, 0.5, 0.4017], ["N", 0.6667, 0.8333, 0.4017], ["N", 0.5, 0.0, 0.4017], ["N", 0.6667, 0.3333, 0.4017], ["N", 0.8333, 0.6667, 0.4017], ["N", 0.8333, 0.1667, 0.4017], ["Ga", 0.0, 0.5, 0.3616], ["Ga", 0.1667, 0.8333, 0.3616], ["Ga", 0.0, 0.0, 0.3616], ["Ga", 0.1667, 0.3333, 0.3616], ["Ga", 0.3333, 0.6667, 0.3616], ["Ga", 0.3333, 0.1667, 0.3616], ["Ga", 0.5, 0.5, 0.3616], ["Ga", 0.6667, 0.8333, 0.3616], ["Ga", 0.5, 0.0, 0.3616], ["Ga", 0.6667, 0.3333, 0.3616], ["Ga", 0.8333, 0.6667, 0.3616], ["Ga", 0.8333, 0.1667, 0.3616], ["N", 0.1667, 0.6667, 0.3485], ["N", 0.3333, 1.0, 0.3485], ["N", 0.1667, 0.1667, 0.3485], ["N", 0.3333, 0.5, 0.3485], ["N", 0.5, 0.8333, 0.3485], ["N", 0.5, 0.3333, 0.3485], ["N", 0.6667, 0.6667, 0.3485], ["N", 0.8333, 1.0, 0.3485], ["N", 0.6667, 0.1667, 0.3485], ["N", 0.8333, 0.5, 0.3485], ["N", 0.0, 0.8333, 0.3485], ["N", 1.0, 0.3333, 0.3485], ["H", 0.3333, 1.0, 0.3277], ["H", 0.1667, 0.1667, 0.3277], ["H", 0.3333, 0.5, 0.3277], ["H", 0.5, 0.8333, 0.3277], ["H", 0.6667, 0.6667, 0.3277], ["H", 0.6667, 0.1667, 0.3277], ["H", 0.8333, 0.5, 0.3277], ["H", 0.0, 0.8333, 0.3277], ["H", 1.0, 0.3333, 0.3277], ["Ga", 0.0058, 0.5059, 0.002], ["Ga", 0.1707, 0.8395, 0.0002], ["Ga", 0.9997, 0.9983, 0.0009], ["Ga", 0.1646, 0.3315, 0.9981], ["Ga", 0.331, 0.6677, 0.0014], ["Ga", 0.3476, 0.1913, 0.9975], ["Ga", 0.4907, 0.4872, 0.9991], ["Ga", 0.6558, 0.819, 0.998], ["Ga", 0.5, 0.9963, 0.9975], ["Ga", 0.6688, 0.3368, 0.9999], ["Ga", 0.8305, 0.669, 0.0001], ["Ga", 0.8354, 0.1665, 0.0019], ["N", 0.1713, 0.6752, 0.0146], ["N", 0.3394, 0.0109, 0.0106], ["N", 0.1667, 0.1658, 0.0126], ["N", 0.3277, 0.5002, 0.0123], ["N", 0.4984, 0.8321, 0.0131], ["N", 0.5125, 0.3365, 0.0161], ["N", 0.6585, 0.6578, 0.0132], ["N", 0.8278, 0.9924, 0.0113], ["N", 0.667, 0.1668, 0.0116], ["N", 0.8357, 0.503, 0.012], ["N", 0.0003, 0.833, 0.0133], ["N", 0.0009, 0.3346, 0.0134], ["Ga", 0.1681, 0.6685, 0.054], ["Ga", 0.3352, 0.0031, 0.0517], ["Ga", 0.1678, 0.1669, 0.0525], ["Ga", 0.3328, 0.4997, 0.0527], ["Ga", 0.5002, 0.8337, 0.0529], ["Ga", 0.5012, 0.3333, 0.0543], ["Ga", 0.6648, 0.6648, 0.0528], ["Ga", 0.8322, 0.9979, 0.0527], ["Ga", 0.6656, 0.1668, 0.0525], ["Ga", 0.8326, 0.5, 0.0529], ["Ga", 0.0004, 0.833, 0.0533], ["Ga", 0.0013, 0.3337, 0.0533], ["N", 0.0, 0.5, 0.0663], ["N", 0.1667, 0.8333, 0.0663], ["N", 0.0, 0.0, 0.0663], ["N", 0.1667, 0.3333, 0.0663], ["N", 0.3333, 0.6667, 0.0663], ["N", 0.3333, 0.1667, 0.0663], ["N", 0.5, 0.5, 0.0663], ["N", 0.6667, 0.8333, 0.0663], ["N", 0.5, 0.0, 0.0663], ["N", 0.6667, 0.3333, 0.0663], ["N", 0.8333, 0.6667, 0.0663], ["N", 0.8333, 0.1667, 0.0663], ["Ga", 0.0, 0.5, 0.1063], ["Ga", 0.1667, 0.8333, 0.1063], ["Ga", 0.0, 0.0, 0.1063], ["Ga", 0.1667, 0.3333, 0.1063], ["Ga", 0.3333, 0.6667, 0.1063], ["Ga", 0.3333, 0.1667, 0.1063], ["Ga", 0.5, 0.5, 0.1063], ["Ga", 0.6667, 0.8333, 0.1063], ["Ga", 0.5, 0.0, 0.1063], ["Ga", 0.6667, 0.3333, 0.1063], ["Ga", 0.8333, 0.6667, 0.1063], ["Ga", 0.8333, 0.1667, 0.1063], ["N", 0.1667, 0.6667, 0.1194], ["N", 0.3333, 1.0, 0.1194], ["N", 0.1667, 0.1667, 0.1194], ["N", 0.3333, 0.5, 0.1194], ["N", 0.5, 0.8333, 0.1194], ["N", 0.5, 0.3333, 0.1194], ["N", 0.6667, 0.6667, 0.1194], ["N", 0.8333, 1.0, 0.1194], ["N", 0.6667, 0.1667, 0.1194], ["N", 0.8333, 0.5, 0.1194], ["N", 0.0, 0.8333, 0.1194], ["N", 1.0, 0.3333, 0.1194], ["Ga", 0.1667, 0.6667, 0.1595], ["Ga", 0.3333, 1.0, 0.1595], ["Ga", 0.1667, 0.1667, 0.1595], ["Ga", 0.3333, 0.5, 0.1595], ["Ga", 0.5, 0.8333, 0.1595], ["Ga", 0.5, 0.3333, 0.1595], ["Ga", 0.6667, 0.6667, 0.1595], ["Ga", 0.8333, 1.0, 0.1595], ["Ga", 0.6667, 0.1667, 0.1595], ["Ga", 0.8333, 0.5, 0.1595], ["Ga", 0.0, 0.8333, 0.1595], ["Ga", 1.0, 0.3333, 0.1595], ["N", 0.0, 0.5, 0.1726], ["N", 0.1667, 0.8333, 0.1726], ["N", 0.0, 0.0, 0.1726], ["N", 0.1667, 0.3333, 0.1726], ["N", 0.3333, 0.6667, 0.1726], ["N", 0.3333, 0.1667, 0.1726], ["N", 0.5, 0.5, 0.1726], ["N", 0.6667, 0.8333, 0.1726], ["N", 0.5, 0.0, 0.1726], ["N", 0.6667, 0.3333, 0.1726], ["N", 0.8333, 0.6667, 0.1726], ["N", 0.8333, 0.1667, 0.1726], ["Ga", 0.0, 0.5, 0.2126], ["Ga", 0.1667, 0.8333, 0.2126], ["Ga", 0.0, 0.0, 0.2126], ["Ga", 0.1667, 0.3333, 0.2126], ["Ga", 0.3333, 0.6667, 0.2126], ["Ga", 0.3333, 0.1667, 0.2126], ["Ga", 0.5, 0.5, 0.2126], ["Ga", 0.6667, 0.8333, 0.2126], ["Ga", 0.5, 0.0, 0.2126], ["Ga", 0.6667, 0.3333, 0.2126], ["Ga", 0.8333, 0.6667, 0.2126], ["Ga", 0.8333, 0.1667, 0.2126], ["N", 0.1667, 0.6667, 0.2257], ["N", 0.3333, 1.0, 0.2257], ["N", 0.1667, 0.1667, 0.2257], ["N", 0.3333, 0.5, 0.2257], ["N", 0.5, 0.8333, 0.2257], ["N", 0.5, 0.3333, 0.2257], ["N", 0.6667, 0.6667, 0.2257], ["N", 0.8333, 1.0, 0.2257], ["N", 0.6667, 0.1667, 0.2257], ["N", 0.8333, 0.5, 0.2257], ["N", 0.0, 0.8333, 0.2257], ["N", 1.0, 0.3333, 0.2257], ["H", 0.3333, 1.0, 0.2466], ["H", 0.1667, 0.1667, 0.2466], ["H", 0.3333, 0.5, 0.2466], ["H", 0.5, 0.8333, 0.2466], ["H", 0.6667, 0.6667, 0.2466], ["H", 0.6667, 0.1667, 0.2466], ["H", 0.8333, 0.5, 0.2466], ["H", 0.0, 0.8333, 0.2466], ["H", 1.0, 0.3333, 0.2466], ["N", 0.8026, 0.9625, 0.817], ["N", 0.6294, 0.6922, 0.872], ["Ga", 0.6716, 0.1523, 0.9475], ["O", 0.121, 0.4257, 0.8391], ["Si", 0.6709, 0.5969, 0.8493], ["Ga", 0.9842, 0.6002, 0.6816], ["O", 0.0002, 0.9648, 0.9609], ["O", 0.4991, 0.5428, 0.6128], ["O", 0.6233, 0.5393, 0.9309], ["O", 0.8288, 0.4934, 0.9197], ["Ga", 0.8647, 0.783, 0.6342], ["Si", 0.9475, 0.9661, 0.9281], ["Si", 0.7567, 0.3074, 0.7941], ["O", 0.8394, 0.5185, 0.6569], ["N", 0.4095, 0.3566, 0.9706], ["Si", 0.5773, 0.6672, 0.6824], ["O", 0.3594, 0.532, 0.8928], ["Si", 0.9672, 0.4872, 0.9109], ["Si", 0.0554, 0.2875, 0.7709], ["Si", 0.4745, 0.6839, 0.8847], ["N", 0.715, 0.8202, 0.771], ["Si", 0.1431, 0.956, 0.9474], ["N", 0.5329, 0.9785, 0.9593], ["Ga", 0.2721, 0.6442, 0.7676], ["Ga", 0.1875, 0.1439, 0.7932], ["Si", 0.8204, 0.4341, 0.8543], ["O", 0.2997, 0.32, 0.8608], ["Si", 0.1266, 0.515, 0.7217], ["N", 0.4042, 0.8697, 0.7039], ["N", 0.2476, 0.0259, 0.7145], ["N", 0.0592, 0.377, 0.7434], ["N", 0.313, 0.9911, 0.6564], ["Si", 0.1621, 0.6805, 0.9498], ["Si", 0.703, 0.7008, 0.9433], ["O", 0.1116, 0.6361, 0.9179], ["O", 0.1809, 0.6797, 0.6547], ["O", 0.5787, 0.9202, 0.7503], ["O", 0.0799, 0.7791, 0.6951], ["Ga", 0.3821, 0.4381, 0.7628], ["O", 0.7145, 0.1842, 0.9116], ["N", 0.6449, 0.7735, 0.7115], ["O", 0.0523, 0.5447, 0.9663], ["O", 0.5081, 0.0656, 0.6136], ["Si", 0.5314, 0.918, 0.8846], ["O", 0.9555, 0.1204, 0.768], ["O", 0.1889, 0.062, 0.7628], ["Si", 0.7448, 0.8079, 0.8033], ["Si", 0.5113, 0.3596, 0.809], ["Ga", 0.8646, 0.3339, 0.7324], ["O", 0.4924, 0.695, 0.6574], ["O", 0.902, 0.9392, 0.8658], ["O", 0.7428, 0.6885, 0.8211], ["O", 0.999, 0.573, 0.612], ["O", 0.815, 0.6949, 0.9635], ["Si", 0.5832, 0.7726, 0.7474], ["Ga", 0.1632, 0.9624, 0.68], ["N", 0.8754, 0.4312, 0.8214], ["Si", 0.9863, 0.2453, 0.9428], ["N", 0.4272, 0.6282, 0.7567], ["Si", 0.3341, 0.0147, 0.6229], ["O", 0.0009, 0.0014, 0.6757], ["N", 0.3239, 0.3184, 0.7311], ["N", 0.7949, 0.8284, 0.9173], ["Ga", 0.2292, 0.3225, 0.8281], ["O", 0.9163, 0.1857, 0.8534], ["O", 0.2952, 0.293, 0.916], ["O", 0.0802, 0.1209, 0.8261], ["O", 0.7477, 0.9933, 0.6666], ["O", 0.9506, 0.111, 0.9228], ["Si", 0.119, 0.7269, 0.629], ["N", 0.7818, 0.1356, 0.6106], ["N", 0.9122, 0.9413, 0.6141], ["O", 0.7057, 0.1997, 0.6574], ["O", 0.3505, 0.2326, 0.8142], ["O", 0.2646, 0.1141, 0.9544], ["N", 0.1822, 0.6731, 0.7388], ["O", 0.6654, 0.3235, 0.9586], ["N", 0.2157, 0.3332, 0.7868], ["O", 0.7409, 0.7347, 0.6663], ["Ga", 0.3325, 0.8432, 0.6703], ["O", 0.9777, 0.3652, 0.9264], ["O", 0.615, 0.3001, 0.8059], ["Si", 0.6132, 0.2057, 0.8908], ["O", 0.2226, 0.2802, 0.6794], ["O", 0.31, 0.135, 0.6101], ["N", 0.4937, 0.8016, 0.9117], ["N", 0.1357, 0.2883, 0.9596], ["O", 0.1676, 0.6011, 0.799], ["O", 0.5427, 0.4568, 0.8368], ["O", 0.4445, 0.7834, 0.8634], ["Ga", 0.8108, 0.8936, 0.6907], ["Si", 0.4839, 0.6723, 0.6241], ["Si", 0.4962, 0.8174, 0.9467], ["N", 0.1661, 0.8302, 0.9601], ["Si", 0.6676, 0.4183, 0.9307], ["O", 0.8456, 0.1853, 0.9631], ["O", 0.7869, 0.5603, 0.8609], ["O", 0.7942, 0.3713, 0.7632], ["Si", 0.678, 0.1892, 0.6245], ["N", 0.9749, 0.4685, 0.7043], ["O", 0.0227, 0.7816, 0.6434], ["Ga", 0.5686, 0.0028, 0.7187], ["O", 0.4965, 0.0431, 0.8826], ["O", 0.7092, 0.1432, 0.7925], ["N", 0.2334, 0.8515, 0.6076], ["O", 0.5254, 0.4519, 0.7827], ["Si", 0.0638, 0.1673, 0.6882], ["O", 0.7938, 0.6225, 0.6107], ["N", 0.7134, 0.3468, 0.6114], ["Si", 0.7893, 0.1545, 0.6792], ["Si", 0.8266, 0.5035, 0.6248], ["Si", 0.2704, 0.3643, 0.8898], ["Si", 0.2783, 0.2758, 0.949], ["Si", 0.2139, 0.1353, 0.7328], ["O", 0.9604, 0.2216, 0.6775], ["O", 0.9793, 0.3253, 0.795], ["O", 0.5635, 0.3001, 0.9084], ["Si", 0.0156, 0.3407, 0.8659], ["O", 0.6957, 0.9628, 0.8796], ["O", 0.3252, 0.7044, 0.9585], ["O", 0.4802, 0.5042, 0.6898], ["O", 0.0815, 0.953, 0.9168], ["O", 0.6812, 0.2862, 0.8625], ["Si", 0.321, 0.4046, 0.7023], ["N", 0.6009, 0.7564, 0.9603], ["O", 0.2526, 0.5065, 0.7041], ["Si", 0.7581, 0.8562, 0.8841], ["O", 0.066, 0.1258, 0.7198], ["N", 0.9497, 0.4439, 0.8762], ["O", 0.1102, 0.3296, 0.8891], ["O", 0.6214, 0.82, 0.6121], ["Ga", 0.7756, 0.0319, 0.7818], ["Si", 0.0416, 0.4655, 0.8131], ["Ga", 0.2325, 0.8464, 0.7228], ["O", 0.3443, 0.6621, 0.6114], ["Si", 0.9233, 0.0515, 0.8412], ["Ga", 0.786, 0.99, 0.6275], ["N", 0.741, 0.1582, 0.7116]]}, "structure_after_r2scan": {"lattice_angstrom": [[9.567, 5.524, 0.0], [-9.567, 5.524, 0.0], [0.0, 0.0, 48.859]], "sites_fractional": [["Ga", 0.0007, 0.5085, 0.5733], ["Ga", 0.1743, 0.838, 0.5724], ["Ga", 0.985, 0.9873, 0.5789], ["Ga", 0.165, 0.3333, 0.5685], ["Ga", 0.3323, 0.6699, 0.5751], ["Ga", 0.3302, 0.166, 0.5745], ["Ga", 0.4997, 0.503, 0.5764], ["Ga", 0.6641, 0.8342, 0.5747], ["Ga", 0.5007, 0.0061, 0.5737], ["Ga", 0.6682, 0.335, 0.5744], ["Ga", 0.8291, 0.6653, 0.5732], ["Ga", 0.8261, 0.1616, 0.5744], ["N", 0.1678, 0.6656, 0.5601], ["N", 0.3374, 0.0065, 0.5593], ["N", 0.1574, 0.1608, 0.5629], ["N", 0.3326, 0.5004, 0.5611], ["N", 0.4983, 0.8373, 0.5616], ["N", 0.499, 0.3365, 0.5628], ["N", 0.6644, 0.6682, 0.5612], ["N", 0.8304, 0.9986, 0.5607], ["N", 0.6649, 0.1694, 0.5599], ["N", 0.8329, 0.5016, 0.5601], ["N", 0.0004, 0.8321, 0.5622], ["N", 0.9967, 0.3358, 0.5628], ["Ga", 0.1674, 0.6666, 0.5207], ["Ga", 0.3348, 0.001, 0.5204], ["Ga", 0.1648, 0.1632, 0.5215], ["Ga", 0.3352, 0.5018, 0.5209], ["Ga", 0.5002, 0.8346, 0.5215], ["Ga", 0.5002, 0.3341, 0.5221], ["Ga", 0.6663, 0.6672, 0.5213], ["Ga", 0.8331, 0.9993, 0.5215], ["Ga", 0.6659, 0.1667, 0.5208], ["Ga", 0.8328, 0.5001, 0.5207], ["Ga", 0.9999, 0.8337, 0.5218], ["Ga", 0.9977, 0.3335, 0.521], ["N", 0.0, 0.5, 0.508], ["N", 0.1667, 0.8333, 0.508], ["N", 0.0, 0.0, 0.508], ["N", 0.1667, 0.3333, 0.508], ["N", 0.3333, 0.6667, 0.508], ["N", 0.3333, 0.1667, 0.508], ["N", 0.5, 0.5, 0.508], ["N", 0.6667, 0.8333, 0.508], ["N", 0.5, 0.0, 0.508], ["N", 0.6667, 0.3333, 0.508], ["N", 0.8333, 0.6667, 0.508], ["N", 0.8333, 0.1667, 0.508], ["Ga", 0.0, 0.5, 0.4679], ["Ga", 0.1667, 0.8333, 0.4679], ["Ga", 0.0, 0.0, 0.4679], ["Ga", 0.1667, 0.3333, 0.4679], ["Ga", 0.3333, 0.6667, 0.4679], ["Ga", 0.3333, 0.1667, 0.4679], ["Ga", 0.5, 0.5, 0.4679], ["Ga", 0.6667, 0.8333, 0.4679], ["Ga", 0.5, 0.0, 0.4679], ["Ga", 0.6667, 0.3333, 0.4679], ["Ga", 0.8333, 0.6667, 0.4679], ["Ga", 0.8333, 0.1667, 0.4679], ["N", 0.1667, 0.6667, 0.4548], ["N", 0.3333, 1.0, 0.4548], ["N", 0.1667, 0.1667, 0.4548], ["N", 0.3333, 0.5, 0.4548], ["N", 0.5, 0.8333, 0.4548], ["N", 0.5, 0.3333, 0.4548], ["N", 0.6667, 0.6667, 0.4548], ["N", 0.8333, 1.0, 0.4548], ["N", 0.6667, 0.1667, 0.4548], ["N", 0.8333, 0.5, 0.4548], ["N", 0.0, 0.8333, 0.4548], ["N", 1.0, 0.3333, 0.4548], ["Ga", 0.1667, 0.6667, 0.4148], ["Ga", 0.3333, 1.0, 0.4148], ["Ga", 0.1667, 0.1667, 0.4148], ["Ga", 0.3333, 0.5, 0.4148], ["Ga", 0.5, 0.8333, 0.4148], ["Ga", 0.5, 0.3333, 0.4148], ["Ga", 0.6667, 0.6667, 0.4148], ["Ga", 0.8333, 1.0, 0.4148], ["Ga", 0.6667, 0.1667, 0.4148], ["Ga", 0.8333, 0.5, 0.4148], ["Ga", 0.0, 0.8333, 0.4148], ["Ga", 1.0, 0.3333, 0.4148], ["N", 0.0, 0.5, 0.4017], ["N", 0.1667, 0.8333, 0.4017], ["N", 0.0, 0.0, 0.4017], ["N", 0.1667, 0.3333, 0.4017], ["N", 0.3333, 0.6667, 0.4017], ["N", 0.3333, 0.1667, 0.4017], ["N", 0.5, 0.5, 0.4017], ["N", 0.6667, 0.8333, 0.4017], ["N", 0.5, 0.0, 0.4017], ["N", 0.6667, 0.3333, 0.4017], ["N", 0.8333, 0.6667, 0.4017], ["N", 0.8333, 0.1667, 0.4017], ["Ga", 0.0, 0.5, 0.3616], ["Ga", 0.1667, 0.8333, 0.3616], ["Ga", 0.0, 0.0, 0.3616], ["Ga", 0.1667, 0.3333, 0.3616], ["Ga", 0.3333, 0.6667, 0.3616], ["Ga", 0.3333, 0.1667, 0.3616], ["Ga", 0.5, 0.5, 0.3616], ["Ga", 0.6667, 0.8333, 0.3616], ["Ga", 0.5, 0.0, 0.3616], ["Ga", 0.6667, 0.3333, 0.3616], ["Ga", 0.8333, 0.6667, 0.3616], ["Ga", 0.8333, 0.1667, 0.3616], ["N", 0.1667, 0.6667, 0.3485], ["N", 0.3333, 1.0, 0.3485], ["N", 0.1667, 0.1667, 0.3485], ["N", 0.3333, 0.5, 0.3485], ["N", 0.5, 0.8333, 0.3485], ["N", 0.5, 0.3333, 0.3485], ["N", 0.6667, 0.6667, 0.3485], ["N", 0.8333, 1.0, 0.3485], ["N", 0.6667, 0.1667, 0.3485], ["N", 0.8333, 0.5, 0.3485], ["N", 0.0, 0.8333, 0.3485], ["N", 1.0, 0.3333, 0.3485], ["H", 0.3333, 1.0, 0.3277], ["H", 0.1667, 0.1667, 0.3277], ["H", 0.3333, 0.5, 0.3277], ["H", 0.5, 0.8333, 0.3277], ["H", 0.6667, 0.6667, 0.3277], ["H", 0.6667, 0.1667, 0.3277], ["H", 0.8333, 0.5, 0.3277], ["H", 0.0, 0.8333, 0.3277], ["H", 1.0, 0.3333, 0.3277], ["Ga", 0.0066, 0.5046, 0.0023], ["Ga", 0.1715, 0.8375, 0.0003], ["Ga", 0.0006, 0.9969, 0.0009], ["Ga", 0.1649, 0.3293, 0.9982], ["Ga", 0.3317, 0.6664, 0.0011], ["Ga", 0.3475, 0.1891, 0.9978], ["Ga", 0.4911, 0.4853, 0.9989], ["Ga", 0.6564, 0.8166, 0.9981], ["Ga", 0.5011, 0.9944, 0.9977], ["Ga", 0.6694, 0.3347, 0.9997], ["Ga", 0.8313, 0.6675, 0.0004], ["Ga", 0.8364, 0.165, 0.002], ["N", 0.1726, 0.6741, 0.0148], ["N", 0.3402, 0.0091, 0.0109], ["N", 0.1671, 0.1639, 0.0129], ["N", 0.3284, 0.4988, 0.0123], ["N", 0.4993, 0.8301, 0.0133], ["N", 0.5137, 0.3349, 0.0162], ["N", 0.6592, 0.656, 0.0134], ["N", 0.8289, 0.9909, 0.0114], ["N", 0.668, 0.1654, 0.0118], ["N", 0.8364, 0.5014, 0.0122], ["N", 0.0014, 0.832, 0.0134], ["N", 0.0017, 0.3333, 0.0136], ["Ga", 0.1683, 0.6685, 0.054], ["Ga", 0.3353, 0.0029, 0.0516], ["Ga", 0.1676, 0.1666, 0.0526], ["Ga", 0.3327, 0.4997, 0.0526], ["Ga", 0.5001, 0.8332, 0.0529], ["Ga", 0.5014, 0.3334, 0.0542], ["Ga", 0.6647, 0.6645, 0.0528], ["Ga", 0.8322, 0.9976, 0.0526], ["Ga", 0.6656, 0.1667, 0.0525], ["Ga", 0.8324, 0.4998, 0.0528], ["Ga", 0.0005, 0.833, 0.0532], ["Ga", 0.0014, 0.3335, 0.0533], ["N", 0.0, 0.5, 0.0663], ["N", 0.1667, 0.8333, 0.0663], ["N", 0.0, 0.0, 0.0663], ["N", 0.1667, 0.3333, 0.0663], ["N", 0.3333, 0.6667, 0.0663], ["N", 0.3333, 0.1667, 0.0663], ["N", 0.5, 0.5, 0.0663], ["N", 0.6667, 0.8333, 0.0663], ["N", 0.5, 0.0, 0.0663], ["N", 0.6667, 0.3333, 0.0663], ["N", 0.8333, 0.6667, 0.0663], ["N", 0.8333, 0.1667, 0.0663], ["Ga", 0.0, 0.5, 0.1063], ["Ga", 0.1667, 0.8333, 0.1063], ["Ga", 0.0, 0.0, 0.1063], ["Ga", 0.1667, 0.3333, 0.1063], ["Ga", 0.3333, 0.6667, 0.1063], ["Ga", 0.3333, 0.1667, 0.1063], ["Ga", 0.5, 0.5, 0.1063], ["Ga", 0.6667, 0.8333, 0.1063], ["Ga", 0.5, 0.0, 0.1063], ["Ga", 0.6667, 0.3333, 0.1063], ["Ga", 0.8333, 0.6667, 0.1063], ["Ga", 0.8333, 0.1667, 0.1063], ["N", 0.1667, 0.6667, 0.1194], ["N", 0.3333, 1.0, 0.1194], ["N", 0.1667, 0.1667, 0.1194], ["N", 0.3333, 0.5, 0.1194], ["N", 0.5, 0.8333, 0.1194], ["N", 0.5, 0.3333, 0.1194], ["N", 0.6667, 0.6667, 0.1194], ["N", 0.8333, 1.0, 0.1194], ["N", 0.6667, 0.1667, 0.1194], ["N", 0.8333, 0.5, 0.1194], ["N", 0.0, 0.8333, 0.1194], ["N", 1.0, 0.3333, 0.1194], ["Ga", 0.1667, 0.6667, 0.1595], ["Ga", 0.3333, 1.0, 0.1595], ["Ga", 0.1667, 0.1667, 0.1595], ["Ga", 0.3333, 0.5, 0.1595], ["Ga", 0.5, 0.8333, 0.1595], ["Ga", 0.5, 0.3333, 0.1595], ["Ga", 0.6667, 0.6667, 0.1595], ["Ga", 0.8333, 1.0, 0.1595], ["Ga", 0.6667, 0.1667, 0.1595], ["Ga", 0.8333, 0.5, 0.1595], ["Ga", 0.0, 0.8333, 0.1595], ["Ga", 1.0, 0.3333, 0.1595], ["N", 0.0, 0.5, 0.1726], ["N", 0.1667, 0.8333, 0.1726], ["N", 0.0, 0.0, 0.1726], ["N", 0.1667, 0.3333, 0.1726], ["N", 0.3333, 0.6667, 0.1726], ["N", 0.3333, 0.1667, 0.1726], ["N", 0.5, 0.5, 0.1726], ["N", 0.6667, 0.8333, 0.1726], ["N", 0.5, 0.0, 0.1726], ["N", 0.6667, 0.3333, 0.1726], ["N", 0.8333, 0.6667, 0.1726], ["N", 0.8333, 0.1667, 0.1726], ["Ga", 0.0, 0.5, 0.2126], ["Ga", 0.1667, 0.8333, 0.2126], ["Ga", 0.0, 0.0, 0.2126], ["Ga", 0.1667, 0.3333, 0.2126], ["Ga", 0.3333, 0.6667, 0.2126], ["Ga", 0.3333, 0.1667, 0.2126], ["Ga", 0.5, 0.5, 0.2126], ["Ga", 0.6667, 0.8333, 0.2126], ["Ga", 0.5, 0.0, 0.2126], ["Ga", 0.6667, 0.3333, 0.2126], ["Ga", 0.8333, 0.6667, 0.2126], ["Ga", 0.8333, 0.1667, 0.2126], ["N", 0.1667, 0.6667, 0.2257], ["N", 0.3333, 1.0, 0.2257], ["N", 0.1667, 0.1667, 0.2257], ["N", 0.3333, 0.5, 0.2257], ["N", 0.5, 0.8333, 0.2257], ["N", 0.5, 0.3333, 0.2257], ["N", 0.6667, 0.6667, 0.2257], ["N", 0.8333, 1.0, 0.2257], ["N", 0.6667, 0.1667, 0.2257], ["N", 0.8333, 0.5, 0.2257], ["N", 0.0, 0.8333, 0.2257], ["N", 1.0, 0.3333, 0.2257], ["H", 0.3333, 1.0, 0.2466], ["H", 0.1667, 0.1667, 0.2466], ["H", 0.3333, 0.5, 0.2466], ["H", 0.5, 0.8333, 0.2466], ["H", 0.6667, 0.6667, 0.2466], ["H", 0.6667, 0.1667, 0.2466], ["H", 0.8333, 0.5, 0.2466], ["H", 0.0, 0.8333, 0.2466], ["H", 1.0, 0.3333, 0.2466], ["N", 0.8094, 0.9524, 0.8179], ["N", 0.6308, 0.6831, 0.8726], ["Ga", 0.674, 0.1471, 0.9474], ["O", 0.1247, 0.4182, 0.8399], ["Si", 0.6744, 0.5881, 0.8499], ["Ga", 0.988, 0.5878, 0.6826], ["O", 0.9998, 0.9595, 0.9611], ["O", 0.5, 0.5349, 0.6131], ["O", 0.6252, 0.5327, 0.9315], ["O", 0.8327, 0.4891, 0.9204], ["Ga", 0.866, 0.7758, 0.6352], ["Si", 0.9473, 0.9598, 0.928], ["Si", 0.7607, 0.2961, 0.795], ["O", 0.845, 0.5119, 0.6572], ["N", 0.4095, 0.3521, 0.9711], ["Si", 0.5795, 0.6563, 0.6832], ["O", 0.3635, 0.5263, 0.8963], ["Si", 0.97, 0.482, 0.911], ["Si", 0.0602, 0.2787, 0.772], ["Si", 0.4759, 0.6753, 0.8856], ["N", 0.7219, 0.8118, 0.7717], ["Si", 0.143, 0.9513, 0.9476], ["N", 0.536, 0.9747, 0.9598], ["Ga", 0.2799, 0.638, 0.7685], ["Ga", 0.1921, 0.1361, 0.7944], ["Si", 0.8236, 0.426, 0.8546], ["O", 0.3088, 0.3241, 0.8615], ["Si", 0.1291, 0.5035, 0.7228], ["N", 0.4051, 0.8523, 0.7046], ["N", 0.2494, 0.0125, 0.7159], ["N", 0.0603, 0.3644, 0.7443], ["N", 0.3135, 0.9818, 0.6572], ["Si", 0.1635, 0.6766, 0.9499], ["Si", 0.7036, 0.6951, 0.9435], ["O", 0.1143, 0.6314, 0.9181], ["O", 0.1826, 0.6706, 0.6547], ["O", 0.5828, 0.9095, 0.751], ["O", 0.0845, 0.7674, 0.6951], ["Ga", 0.3862, 0.4282, 0.7635], ["O", 0.7182, 0.1777, 0.9117], ["N", 0.6484, 0.7631, 0.7122], ["O", 0.0558, 0.5421, 0.9668], ["O", 0.5103, 0.0618, 0.6141], ["Si", 0.5312, 0.909, 0.8844], ["O", 0.9619, 0.1111, 0.7697], ["O", 0.192, 0.053, 0.7641], ["Si", 0.7551, 0.7998, 0.8037], ["Si", 0.5155, 0.3481, 0.8097], ["Ga", 0.8672, 0.3197, 0.7332], ["O", 0.4933, 0.6827, 0.658], ["O", 0.9068, 0.9344, 0.8671], ["O", 0.7516, 0.6816, 0.8223], ["O", 0.0012, 0.5668, 0.612], ["O", 0.8157, 0.6906, 0.964], ["Si", 0.5885, 0.7623, 0.7483], ["Ga", 0.1657, 0.9529, 0.6815], ["N", 0.8802, 0.4227, 0.8221], ["Si", 0.9873, 0.2395, 0.9429], ["N", 0.4336, 0.6194, 0.7584], ["Si", 0.3354, 0.0087, 0.624], ["O", 0.0031, 0.9903, 0.6763], ["N", 0.3263, 0.3066, 0.732], ["N", 0.7945, 0.8222, 0.9177], ["Ga", 0.2363, 0.3181, 0.8285], ["O", 0.9185, 0.177, 0.8543], ["O", 0.2943, 0.2817, 0.9163], ["O", 0.087, 0.1159, 0.8277], ["O", 0.7496, 0.9832, 0.667], ["O", 0.9503, 0.1048, 0.9232], ["Si", 0.122, 0.7206, 0.6296], ["N", 0.783, 0.1291, 0.6112], ["N", 0.9081, 0.9309, 0.6141], ["O", 0.7085, 0.1904, 0.6581], ["O", 0.3546, 0.2229, 0.8157], ["O", 0.2635, 0.1081, 0.9557], ["N", 0.1836, 0.6612, 0.7402], ["O", 0.6667, 0.3186, 0.9589], ["N", 0.2206, 0.3253, 0.788], ["O", 0.7428, 0.724, 0.6668], ["Ga", 0.3358, 0.8343, 0.6709], ["O", 0.981, 0.362, 0.9273], ["O", 0.6204, 0.2895, 0.8075], ["Si", 0.6158, 0.1976, 0.8909], ["O", 0.2256, 0.268, 0.6802], ["O", 0.3109, 0.1283, 0.6108], ["N", 0.4946, 0.7968, 0.9121], ["N", 0.1356, 0.2817, 0.9601], ["O", 0.175, 0.5927, 0.8], ["O", 0.5475, 0.4493, 0.837], ["O", 0.4426, 0.7712, 0.864], ["Ga", 0.8131, 0.8836, 0.6914], ["Si", 0.4845, 0.6636, 0.6249], ["Si", 0.4982, 0.8136, 0.9468], ["N", 0.1666, 0.8258, 0.9604], ["Si", 0.6706, 0.4128, 0.9307], ["O", 0.8473, 0.1809, 0.9635], ["O", 0.789, 0.5506, 0.8621], ["O", 0.7955, 0.3572, 0.7639], ["Si", 0.6807, 0.1839, 0.6254], ["N", 0.9775, 0.4564, 0.7053], ["O", 0.0246, 0.775, 0.6432], ["Ga", 0.5702, 0.9871, 0.7189], ["O", 0.4971, 0.0348, 0.8833], ["O", 0.7144, 0.1318, 0.7942], ["N", 0.2367, 0.846, 0.6081], ["O", 0.5288, 0.4364, 0.783], ["Si", 0.0667, 0.1561, 0.6891], ["O", 0.7957, 0.6162, 0.6112], ["N", 0.7156, 0.3412, 0.6121], ["Si", 0.7925, 0.1448, 0.68], ["Si", 0.8302, 0.4986, 0.6252], ["Si", 0.2736, 0.3598, 0.8906], ["Si", 0.2792, 0.2704, 0.9493], ["Si", 0.2165, 0.1236, 0.7338], ["O", 0.9632, 0.21, 0.678], ["O", 0.984, 0.3173, 0.7959], ["O", 0.5669, 0.2923, 0.9088], ["Si", 0.0182, 0.3326, 0.8663], ["O", 0.6953, 0.9541, 0.8795], ["O", 0.327, 0.7023, 0.9593], ["O", 0.483, 0.4933, 0.6906], ["O", 0.0827, 0.9484, 0.917], ["O", 0.6845, 0.2776, 0.8628], ["Si", 0.3233, 0.3926, 0.7032], ["N", 0.6004, 0.7499, 0.9608], ["O", 0.2555, 0.4946, 0.7054], ["Si", 0.7592, 0.8489, 0.8839], ["O", 0.0677, 0.1134, 0.7206], ["N", 0.9522, 0.4358, 0.8768], ["O", 0.1131, 0.3232, 0.8899], ["O", 0.6203, 0.8131, 0.613], ["Ga", 0.7803, 0.0214, 0.7825], ["Si", 0.0468, 0.4581, 0.8137], ["Ga", 0.2333, 0.8324, 0.7236], ["O", 0.3454, 0.6542, 0.6119], ["Si", 0.9289, 0.0448, 0.8418], ["Ga", 0.7862, 0.9833, 0.6284], ["N", 0.7435, 0.1442, 0.7124]]}, "definitions": "The barrier for holes is the channel's valence edge less the insulator's, and that for electrons is the insulator's conduction edge less the channel's. By our own rule, the glass's valence edge passes over one filled level for every 20 anions, which in oxides usually puts it 0.2 to 0.7 eV under the highest, and with nitrogen can put it further. Its conduction edge passes over up to as many empty levels that are spread over fewer than ten atoms.", "run_times": ["r²SCAN and HSE06 on the channel's crystal (4 atoms): 11 s on 16 vCPUs (Intel Xeon).", "melt, quench and vibrations of the glass with PET-MAD, 6 runs (123 atoms): 2,145 to 3,449 s each on 4 vCPUs (AMD EPYC).", "r²SCAN relaxation of the glass in the DFT code, 6 runs (123 atoms): 153 to 529 s each on 16 vCPUs (AMD EPYC, Intel Xeon).", "levels of the glass in the DFT code, once with HSE06 and twice with dielectric-dependent PBE0, 6 runs (123 atoms): 252 to 461 s each on 16 vCPUs (AMD EPYC, Intel Xeon).", "melt and quench of the insulator on the channel with PET-MAD, 10 runs (306 atoms): 658 to 2,105 s each on 16 vCPUs (AMD EPYC, Intel Xeon).", "r²SCAN relaxation of the stack in the DFT code, 10 runs (396 atoms): 363 to 963 s each on 16 vCPUs (AMD EPYC, Intel Xeon)."]}